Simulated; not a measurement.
{"film": "NiAl", "face": "NiAl(110)", "precursor": "Ni(CH2CHCH2)2", "co_reactants": ["Al(CH3CH(CH2)CH3)3"], "abbreviations": {"CH3CH(CH2)CH3": "isobutyl, C4H9"}, "about": "A calculated cycle of thermal atomic layer deposition (ALD), in growth on one face of the film itself, so it says nothing of nucleation on another material. Its values are calculated, and use a measurement only where they say so. The precursor and the process may never have been tried, and volatility wasn't calculated. * marks an adsorbed species, (g) a gas and (s) a solid. Formulas show which atoms are joined, and no multiple bonds.", "caveat": "In rev-vdW-DF2's tests of this slab with Cl, CO and an adatom, a finer k-mesh than the energies' moved an energy of adsorption by up to 0.02 eV (1.2%), a wider cell (where the site was the same) by 0.01 eV (1.1%), and more held layers by 0.04 eV (2.9%), where the percentages are of those energies' mean size.", "series": ["Thermal ALD on NiAl(110) with Al(CH3CH(CH2)CH3)3, in which the metal's precursor changes", "Thermal ALD on NiAl(110) from Ni(CH2CHCH2)2, in which the co-reactant changes", "Thermal ALD from Ni(CH2CHCH2)2 and Al(CH3CH(CH2)CH3)3, in which the film or its face changes"], "conditions": "Ni(CH2CHCH2)2 at 10 Pa for 2 s, then Al(CH3CH(CH2)CH3)3 at 100 Pa for 10 s, each followed by 5 s in vacuum.", "method": {"slab": "The slab was cut from the crystal at rev-vdW-DF2's lattice (a = 2.881 Å), and is 6.2 Å thick, with its lowest 50% of atoms held and Al and Ni outermost. In rev-vdW-DF2 it had the lowest surface energy of 8 endings of 5 low-index faces that aren't polar, each in its smallest cell, at chemical potentials midway between those of the film's equilibria with its two neighbouring solids.", "dft": "Plane-wave PAW DFT in our DFT code. Each adsorbed fragment and each step was calculated alone on a slab about 11 to 14 Å wide. Learned potentials proposed poses and paths, and rev-vdW-DF2 gave the structures and the adsorbates' harmonic vibrations. r²SCAN+rVV10, optB88-vdW and RPBE are single points on those. optB88-vdW is close kin to rev-vdW-DF2, so their agreement shows little. RPBE has no dispersion, and can leave a molecule unbound on those structures, which acts as a false barrier to its landing, so its kinetics means little for bulky precursors.", "network": "The steps were listed by rule: the loss of each ligand, the scissions of small fragments, chosen transfers of H and of ligands, and the ways to volatile products. A step outside that list may be faster. A metal complex or silane that any of our cycles doses is taken only in the pose in which it lands, even where a step makes it on the face. Some have a form that is lower by 0.2 to about 2 eV, so such a step can be far too slow. A larger ligand breaks down only by the one or two routes that a rough search with the learned potential PET-MAD found easiest, and takes H in one order. That choice matters: for one Ru precursor, adding other cycles' carbon fragments cut the growth 7 to 600 times, and the precursor's own deposition thousands of times. The co-reactant by itself runs on all this cycle's steps, which depend on the precursor's ligands, so its own deposit, and whether growth counts as self-limited, can differ greatly between cycles on one face.", "rates": "Harmonic transition-state theory, on the adsorbates' own modes less a saddle's lowest, with those under 50 cm⁻¹ raised to that, and ideal gases with their full entropy. There's no tunnelling, and equivalent paths count once. Diffusion and a molecule's landing in its adsorbed state are assumed to have no barrier. An atom joins or leaves a solid, with no barrier, as a bare adatom. On a flat face a lone one usually lies well above the solid, so the last ligand may leave more easily at a real step or island. A metal atom can also do so with one of the face's O, as at a kink, and in a further run with one halogen. Either can give etching, which may or may not be real. Where DFT's layers of a compound film's own elements, or of Al or Zn, gather into islands, atoms also pass straight between those and the solids, which can speed etching as well as growth, though a step's values are a lone adatom's. Other atoms first have to leave theirs.", "simulation": "Our own mean-field rate equations, with 15 sites a nm² and nothing fitted to measurements, ran from the clean face for up to 100 cycles. Residues can go on building up for thousands, so even a growth that isn't marked as still changing may later fall, or stop. By-products never return, one with a metal, Si or B but no C or H leaves no faster than its vapour pressure in that functional allows (where it isn't also a reactant, and the calculated solids and 100 Pa of O2 can make it up; RPBE's is often many powers of ten above the others', and can give false etching), and the face keeps its structure. In a cycle, residues stay on top and block the face, and a solid that their chemical potentials favour is only noted. The precursor was also run by itself, on the steps that all its cycles on this face share, and once more with its metal's carbides, nitrides, oxides and phosphides free to grow and one atomic layer of the film within reach. Any carbon of its own can also become graphite, with no barrier, in a third such run, and in no other. In those three its own O, and its N except on a nitride, are crowded as its other fragments are. No other solid has a surface of its own, so the model can miss the growth of an oxide that ends a real window. The cycles ended sooner only where they repeated exactly, or were very slow to integrate. Any others are marked as still changing if their deposit varied by over 5% plus 0.005 atoms a nm² in the last 30, unless they swing. A swing's mean can depend on the time steps. The metal and each calculated compound of the film's two elements can grow, with no barrier to nucleation or to mixing, though a bare metal atom reaches a compound only through its pure solid, and one atomic layer of the earlier film can react in each cycle, or in the whole of a reactant's run by itself. Many windows rest on that depth. Bare foreign adatoms that are under 1e-20 a site name no solid, unless the face also holds islands of them, or bare carbon chains.", "crowding": "A fragment's binding weakens as in DFT's layers of it, or of one with the same two or more atoms other than H, and steeply beyond the densest, which a small cell can make too sharp for a large ligand. Any other, and NH3, is raised by the layer's spreading pressure times its van der Waals footprint, and if it's volatile by at most its binding. Any attraction in DFT's layers is left out, unless single atoms gather into islands. A gas with a calculated vapour pressure counts as volatile above 1e-4 Pa, a sharp switch that can itself start or stop the growth. Only this cycle's own layers lend their curves, so another cycle on this face may crowd the same fragment differently. A molecule that may lie on top of the layer takes almost no room, so one that evaporates slowly can pile up past a layer. A metal complex's saddle is raised as its reactants are, and any other by the mean of its two sides. There are no hydrogen bonds between unlike species, so NH3 and H2O are hindered too much. In 5678 of our rev-vdW-DF2 calculations of a fragment or a saddle in a layer of another, made after this rule was chosen, the mean rise was 0.52 eV, and 0.80 eV by this rule, whose mean error was 0.50 eV (77% of the rises' mean size). 40% of those layers were of O, CO, Cl or F, and 75% on pure metals. A full layer can jam, since a step's products need their whole size in it, which can give a false lack of growth. Growth can be very sensitive to those sizes: making one residue 7% smaller cut one cycle's a hundredfold, and giving fragments that differ only in H their own sizes, in place of one, moved some onsets by over 200 K, in several functionals alike. The model also assumes that H crowds only H, that bare metal atoms crowd only each other, that a co-reactant's own O, N, halogen, Si, B, Al or Zn species crowd only each other (but for O beside a halide or oxide precursor), and that all the rest crowd each other. In DFT's layers those groups do crowd each other. The assumption stands in for a real layer's defects and for reactions on top of it, so the groups' amounts can add up to more than a real face holds. One further run has a single group. Where a layer was calculated in two cells, and its lone fragment binds more strongly in the wider one than in the narrower, that gain is left out, as is any smaller repulsion."}, "checks_against_measurements": ["This model missed our pass mark against published processes (70% of each outcome right, and temperatures within 50 K, better than guessing their median and 75% in order). So did an earlier version, whose cases guided its changes. It ran at its own doses, on flat faces, and is fitted to no case, but wasn't built blind to any. Growth counted, self-limited or not, at any temperature that the paper tried, unless one foreign solid stayed favoured. The figures are rev-vdW-DF2's. Its new cases are too few for a pass. Of 6 processes that grew the metal, it grew it in 3, but all of those are just old cases with one more dose. In 6 that grew an oxide or a nitride, it grew no metal, but nothing else either. For 7 precursors, its temperatures of decomposition were a mean 219 K from the published ones (42% of the absolute temperature; +162 K with its sign), or 120 K (23%; +40 K) if their carbon can become graphite, against 85 K for guessing their median. Many of the published ones are only upper bounds, and one is disputed. On the old cases, which are no test of the changes, it grew the metal in 19 of the 24 that did (RPBE in 4, and rev-vdW-DF2 in 2 if every adsorbate crowds every other), and wrongly in 3 of the 11 that didn't. It was off by 78 K (16%; +58 K) in 18 lowest reported temperatures of growth, against 47 K for guessing, and by 267 K (50%; +255 K) in 8 of decomposition, or 126 K (24%; +37 K) with graphite, against 86 K. Temperatures outside 50 to 650 °C count as those ends, and without graphite 9 of the 15 precursors didn't decompose below 650 °C. Most of the processes that grew the metal burn the ligands of Ru, Rh or Ir, and none confirms the model's growth from a chloride, or of a silicide or an aluminide.", "Against the tabulated enthalpies of 26 whole reactions of 12 precursors (halides, carbonyls and RuO₄), for each molecule of precursor, the mean absolute error was 1.57 eV (47% of the mean size) in rev-vdW-DF2, 1.59 (47%) in r²SCAN+rVV10, 1.94 (57%) in optB88-vdW and 1.76 (52%) in RPBE. Every one was too far uphill in every method, so the methods' spread doesn't show this error. VASP repeated three of them in all but RPBE, and was a further 0.05 to 0.36 eV uphill (2% to 13% of the error). In rev-vdW-DF2, 93 differences between them of over 0.3 eV (5.1 on average) were 15% off, and 95% had the right sign. So rev-vdW-DF2 missed our pass mark (0.5 eV and 15%). For 3 that burn two precursors' ligands, the mean absolute error was 5.53 eV (8.9% of the mean size) in rev-vdW-DF2, 4.46 (7.1%) in r²SCAN+rVV10, 5.67 (9.1%) in optB88-vdW and 4.88 (7.8%) in RPBE. So rev-vdW-DF2 missed our pass mark (the same).", "Against 15 barriers of small molecules on Ru, Rh, Ir and NiAl, derived from measurements (three are those of functionals that match molecular beams, one of them RPBE), the mean absolute error was 0.41 eV (46% of the mean size) in rev-vdW-DF2, 0.50 (55%) in r²SCAN+rVV10, 0.35 (39%) in optB88-vdW and 0.16 (18%) in RPBE. On average rev-vdW-DF2 put the 7 from the gas 0.56 eV (77%) too low, the 5 splittings on the surface 0.29 eV (31%) too low and the 3 recombinations 0.28 eV (22%) too high. In rev-vdW-DF2, 29 differences between them of over 0.2 eV (0.87 on average) were 58% off, and 86% had the right sign. So rev-vdW-DF2 missed our pass mark (0.2 eV and 25%, with differences under 50% off and 85% right in sign). RPBE met it. Trends between faces are barely tested. No measured case had a halogen, a precursor or a large ligand, or was on Mo or a silicide.", "Against 9 binding energies of H, O and small molecules on Ru, Rh and Ir, derived from measurements, the mean absolute error was 0.33 eV (29% of the mean size) in rev-vdW-DF2, 0.49 (43%) in r²SCAN+rVV10, 0.33 (29%) in optB88-vdW and 0.29 (25%) in RPBE. In rev-vdW-DF2, all of them were too strong. RPBE's error is mostly that of NH₃ and two alkanes, which it binds too weakly or not at all. In rev-vdW-DF2, 7 differences between them of over 0.2 eV (0.61 on average) were 25% off, and 100% had the right sign. So rev-vdW-DF2 missed our pass mark (0.2 eV and 25%, with differences under 50% off and 85% right in sign). Trends between faces are barely tested. No measured case had a halogen, a precursor or a large ligand, or was on Mo or a compound."], "this_network": {"fragments": 51, "steps": {"with a saddle": 69, "with no saddle on their lowest proposed path": 1}, "layers": 10}, "how_steps_are_given": "Each functional's list is the reaction energy and the barrier (electronic, in eV), and log10 of the rate constant per second at 200, 300 and 400 °C. All are for the bare face, and count from reactants that lie apart, so crowding changes them. A rate is the constant times each reactant's coverage, and a landing's is for one site at its dose's pressure. The bonds and the prefactor are rev-vdW-DF2's, and the prefactor goes with the electronic barrier at 300 °C. The lists of fastest steps rank only scissions, chosen transfers and desorption, and not additions or most other reverse steps, which may be faster.", "cycle": {"simulation": "rev-vdW-DF2's at 225 °C", "outcome": "self-limited growth, off the film's composition, with solid C favoured", "its last cycle's balance for each Ni atom, to two figures, without traces but with side reactions, which an endless supply of gas can make huge": "2.5 Al(CH3CH(CH2)CH3)3(g) + Ni(CH2CHCH2)2(g) → 0.44 Ni2Al3(s) + 0.04 Ni3Al4(s) + 0.95 Al(CH3CH(CH2)CH3)2(CH2CHCH2)(g) + 5.2 CH3C(CH2)CH3(g) + 0.67 CH3CCH(g) + 1.2 C2H2(g) + 4 H2(g)", "route": "One closed route along that cycle's net flows, for one unit of Ni2Al3. Others run beside it, so its net reaction needn't be the balance.", "net": {"reaction": "5 Al(CH3CH(CH2)CH3)3(g) + 2 Ni(CH2CHCH2)2(g) → Ni2Al3(s) + 2 Al(CH3CH(CH2)CH3)2(CH2CHCH2)(g) + 11 CH3C(CH2)CH3(g) + 2 CH3CCH(g) + 13/2 H2(g)", "electronic energy, and free energy at 200, 300 and 400 °C with each gas at 1 bar, in eV": {"rev-vdW-DF2": [6.09, -5.93, -8.06, -10.2], "r²SCAN+rVV10": [7.1, -4.92, -7.05, -9.19], "optB88-vdW": [6.32, -5.7, -7.83, -9.97], "RPBE": [3.89, -8.13, -10.26, -12.39]}, "agreement": "The functionals agree on the sign at 300 °C, where they differ by up to 3.21 eV, or 39% of its mean size.", "by_other_methods": {"about": "Enthalpy at 298 K, partly from measurement. The gases and the solid's free atoms are in each method, in Gaussians, with rev-vdW-DF2's vibrations. The atoms condense by their elements' measured enthalpies of sublimation (CRC Handbook, 2000), and a compound forms from its elements in rev-vdW-DF2. It has no spin–orbit coupling, whose lowering of a heavy atom would put deposition further downhill. No rate or simulation uses it. Against the tabulated enthalpies of 12 reductions of gaseous halides and oxides by H₂, the mean absolute error was 0.46 eV (20% of the mean size) in ωB97M-V, 0.55 (23%) in ωB97M(2) and 0.35 (15%) in CCSD(T). So ωB97M-V missed our pass mark (0.5 eV and 15%). On the 26 reactions by which the slabs' methods were checked, the mean absolute error was 0.72 eV (21% of the mean size) in ωB97M-V, 0.85 (25%) in ωB97M(2) and 0.32 (9.4%) in CCSD(T). On the 3 that burn ligands, the mean absolute error was 1.68 eV (2.7% of the mean size) in ωB97M-V, 1.68 (2.7%) in ωB97M(2) and 0.32 (2.1%) in CCSD(T) (on the 1 that gave a value). No scored case had Rh or Ir. The double hybrid ωB97M(2) can break down on Ni and Co complexes: it gives 4.0 eV for Ni(CO)4 → Ni + 4 CO, over twice CCSD(T)'s 1.9. No scored case had Co.", "enthalpy_at_25_°C_eV": {"CCSD(T)": 5.5, "ωB97M-V": 4.4, "ωB97M(2)": 7.88}}}, "doses": [{"dose": "Ni(CH2CHCH2)2", "sum": "2 Ni(CH2CHCH2)2(g) + 2 Al(CH3CH(CH2)CH3)* + 3 Al* → Ni2Al3(s) + Al(CH3CH(CH2)CH3)2(CH2CHCH2)(g) + Al(CH2CHCH2)* + 2 CH3CCH(g) + H2(g)", "steps": [{"step": "Ni(CH2CHCH2)2(g) → Ni(CH2CHCH2)2*", "times": "2", "rev-vdW-DF2": [-0.97, 0.0, 3.8, 3.8, 3.8], "r²SCAN+rVV10": [-1.1, 0.0, 3.8, 3.8, 3.8], "optB88-vdW": [-0.99, 0.0, 3.8, 3.8, 3.8], "RPBE": [0.56, 0.56, -7.2, -6.0, -5.2]}, {"step": "Ni(CH2CHCH2)2* → Ni(CH2CHCH2)* + CH2CHCH2*", "times": "2", "rev-vdW-DF2": [-0.45, 0.13, 11.9, 12.2, 12.5], "r²SCAN+rVV10": [-0.48, 0.22, 10.9, 11.4, 11.7], "optB88-vdW": [-0.46, 0.04, 12.9, 13.0, 13.1], "RPBE": [-0.67, 0.0, 13.0, 13.1, 13.1], "bonds_at_the_saddle": "Ni–C 2.50 Å", "log10_prefactor": 13.3}, {"step": "Al(CH3CH(CH2)CH3)* + CH2CHCH2* → Al(CH3CH(CH2)CH3)(CH2CHCH2)*", "note": "Its lowest proposed path had no saddle. Any further barrier is the height of a pose on that path over the lowest one.", "rev-vdW-DF2": [-0.07, 0.21, 10.6, 11.0, 11.3], "r²SCAN+rVV10": [0.04, 0.15, 11.2, 11.5, 11.8], "optB88-vdW": [-0.17, 0.27, 10.0, 10.5, 10.9], "RPBE": [-0.01, 0.37, 8.9, 9.6, 10.1], "log10_prefactor": 12.9}, {"step": "Al(CH3CH(CH2)CH3)(CH2CHCH2)* → Al(CH2CHCH2)* + CH3CH(CH2)CH3*", "rev-vdW-DF2": [0.57, 0.66, 5.9, 7.1, 7.9], "r²SCAN+rVV10": [0.49, 0.62, 6.3, 7.4, 8.2], "optB88-vdW": [0.63, 0.69, 5.6, 6.8, 7.7], "RPBE": [0.49, 0.83, 4.1, 5.6, 6.6], "bonds_at_the_saddle": "Al–C 3.07 Å", "log10_prefactor": 12.9}, {"step": "Al(CH3CH(CH2)CH3)* + CH3CH(CH2)CH3* → Al(CH3CH(CH2)CH3)2*", "rev-vdW-DF2": [-0.37, 0.12, 10.8, 11.0, 11.1], "r²SCAN+rVV10": [-0.24, 0.15, 10.4, 10.7, 10.9], "optB88-vdW": [-0.46, 0.08, 11.1, 11.3, 11.4], "RPBE": [-0.24, 0.33, 8.6, 9.2, 9.6], "bonds_at_the_saddle": "Al–C 3.13 Å", "log10_prefactor": 12.0}, {"step": "Al(CH3CH(CH2)CH3)2* + CH2CHCH2* → Al(CH3CH(CH2)CH3)2(CH2CHCH2)*", "rev-vdW-DF2": [0.31, 0.43, 6.7, 7.6, 8.1], "r²SCAN+rVV10": [0.26, 0.42, 6.9, 7.7, 8.2], "optB88-vdW": [0.38, 0.47, 6.3, 7.2, 7.8], "RPBE": [0.37, 0.51, 6.0, 6.9, 7.6], "bonds_at_the_saddle": "Al–C 3.02 Å", "log10_prefactor": 11.4}, {"step": "Al(CH3CH(CH2)CH3)2(CH2CHCH2)* → Al(CH3CH(CH2)CH3)2(CH2CHCH2)(g)", "rev-vdW-DF2": [1.59, 1.59, 2.4, 5.3, 7.3], "r²SCAN+rVV10": [1.83, 1.83, -0.1, 3.2, 5.5], "optB88-vdW": [1.55, 1.55, 2.9, 5.7, 7.6], "RPBE": [-0.26, 0.0, 13.0, 13.1, 13.1], "log10_prefactor": 19.3}, {"step": "Ni(CH2CHCH2)* → Ni(CH2CHCH)* + H*", "times": "2", "rev-vdW-DF2": [0.55, 1.24, 0.4, 2.4, 3.9], "r²SCAN+rVV10": [0.41, 1.19, 1.0, 2.9, 4.3], "optB88-vdW": [0.65, 1.39, -1.2, 1.1, 2.7], "RPBE": [0.95, 1.52, -2.5, 0.0, 1.8], "bonds_at_the_saddle": "C–H 1.62 Å", "log10_prefactor": 13.3}, {"step": "Ni(CH2CHCH)* → Ni* + CH2CHCH*", "times": "2", "rev-vdW-DF2": [0.49, 0.89, 3.6, 5.3, 6.4], "r²SCAN+rVV10": [0.56, 1.04, 2.0, 3.9, 5.3], "optB88-vdW": [0.48, 0.83, 4.2, 5.7, 6.8], "RPBE": [0.56, 0.87, 3.8, 5.4, 6.5], "bonds_at_the_saddle": "Ni–C 2.42 Å", "log10_prefactor": 13.1}, {"step": "CH2CHCH* → CHCHCH* + H*", "times": "2", "rev-vdW-DF2": [0.04, 0.65, 7.4, 8.4, 9.1], "r²SCAN+rVV10": [-0.08, 0.66, 7.2, 8.3, 9.1], "optB88-vdW": [0.07, 0.68, 7.1, 8.2, 9.0], "RPBE": [0.17, 0.71, 6.7, 7.9, 8.7], "bonds_at_the_saddle": "C–H 1.83 Å", "log10_prefactor": 14.1}, {"step": "CHCHCH* → C2H2* + CH*", "times": "2", "rev-vdW-DF2": [0.06, 0.96, 3.2, 4.9, 6.1], "r²SCAN+rVV10": [0.0, 0.92, 3.6, 5.3, 6.4], "optB88-vdW": [0.09, 1.05, 2.2, 4.1, 5.4], "RPBE": [0.0, 0.91, 3.8, 5.4, 6.5], "bonds_at_the_saddle": "C–C 1.90 Å", "log10_prefactor": 13.4}, {"step": "C2H2* → CHC* + H*", "times": "2", "rev-vdW-DF2": [0.48, 1.43, -0.3, 2.1, 3.8], "r²SCAN+rVV10": [0.38, 1.49, -1.0, 1.5, 3.3], "optB88-vdW": [0.51, 1.46, -0.7, 1.8, 3.6], "RPBE": [0.63, 1.56, -1.7, 1.0, 2.9], "bonds_at_the_saddle": "C–H 1.53 Å", "log10_prefactor": 14.7}, {"step": "CHC* → C2* + H*", "times": "2", "rev-vdW-DF2": [0.31, 1.29, 0.7, 2.9, 4.4], "r²SCAN+rVV10": [0.23, 1.29, 0.6, 2.8, 4.4], "optB88-vdW": [0.3, 1.3, 0.5, 2.7, 4.3], "RPBE": [0.36, 1.33, 0.2, 2.5, 4.1], "bonds_at_the_saddle": "C–H 1.44 Å", "log10_prefactor": 14.2}, {"step": "C2* + CH* → CHCC*", "times": "2", "rev-vdW-DF2": [-0.08, 1.25, -0.4, 1.9, 3.5], "r²SCAN+rVV10": [-0.04, 1.3, -1.0, 1.4, 3.1], "optB88-vdW": [-0.02, 1.33, -1.3, 1.1, 2.9], "RPBE": [-0.15, 1.19, 0.2, 2.4, 4.0], "bonds_at_the_saddle": "C–C 1.95 Å", "log10_prefactor": 12.8}, {"step": "CHCC* + H* → CH2CC*", "times": "2", "rev-vdW-DF2": [-0.43, 0.85, 4.0, 5.6, 6.7], "r²SCAN+rVV10": [-0.28, 0.98, 2.6, 4.4, 5.7], "optB88-vdW": [-0.49, 0.81, 4.4, 5.9, 7.0], "RPBE": [-0.54, 0.83, 4.2, 5.8, 6.9], "bonds_at_the_saddle": "C–H 1.65 Å", "log10_prefactor": 13.1}, {"step": "CH2CC* + H* → CH3CC*", "times": "2", "rev-vdW-DF2": [-0.53, 0.79, 4.4, 5.9, 6.9], "r²SCAN+rVV10": [-0.42, 0.88, 3.4, 5.0, 6.2], "optB88-vdW": [-0.6, 0.79, 4.4, 5.9, 6.9], "RPBE": [-0.67, 0.85, 3.7, 5.3, 6.4], "bonds_at_the_saddle": "C–H 1.55 Å", "log10_prefactor": 12.8}, {"step": "CH3CC* + H* → CH3CCH*", "times": "2", "rev-vdW-DF2": [-0.39, 0.94, 3.6, 5.4, 6.7], "r²SCAN+rVV10": [-0.33, 0.98, 3.2, 5.1, 6.4], "optB88-vdW": [-0.42, 1.0, 3.0, 4.9, 6.2], "RPBE": [-0.5, 0.85, 4.6, 6.2, 7.3], "bonds_at_the_saddle": "C–H 1.58 Å", "log10_prefactor": 13.7}, {"step": "CH3CCH* → CH3CCH(g)", "times": "2", "rev-vdW-DF2": [2.01, 2.01, -3.4, 0.2, 2.7], "r²SCAN+rVV10": [2.29, 2.29, -6.5, -2.4, 0.5], "optB88-vdW": [1.94, 1.94, -2.7, 0.8, 3.2], "RPBE": [1.13, 1.13, 5.8, 7.8, 9.2], "log10_prefactor": 17.8}, {"step": "2 H* → H2*", "note": "Its top is the highest of several saddles.", "rev-vdW-DF2": [0.57, 0.78, 5.4, 6.9, 7.9], "r²SCAN+rVV10": [0.86, 0.87, 4.4, 6.1, 7.3], "optB88-vdW": [0.44, 0.78, 5.5, 7.0, 8.0], "RPBE": [0.36, 0.74, 5.8, 7.3, 8.3], "bonds_at_the_saddle": "H–H 1.26 Å", "log10_prefactor": 13.8}, {"step": "H2* → H2(g)", "rev-vdW-DF2": [0.04, 0.04, 11.8, 11.7, 11.6], "r²SCAN+rVV10": [0.04, 0.04, 11.8, 11.7, 11.6], "optB88-vdW": [0.05, 0.05, 11.6, 11.6, 11.5], "RPBE": [-0.01, 0.0, 12.3, 12.1, 11.9], "log10_prefactor": 12.0}, {"step": "Ni* → Ni(s)", "times": "2", "reaction_energy_eV": {"rev-vdW-DF2": -0.96, "r²SCAN+rVV10": -1.2, "optB88-vdW": -0.92, "RPBE": -0.87}}, {"step": "1/3 Ni(s) + Al* → 1/3 NiAl3(s)", "times": "6", "reaction_energy_eV": {"rev-vdW-DF2": -0.74, "r²SCAN+rVV10": -0.82, "optB88-vdW": -0.7, "RPBE": -0.86}}, {"step": "2/3 NiAl3(s) → 1/3 Ni2Al3(s) + Al*", "times": "3", "reaction_energy_eV": {"rev-vdW-DF2": 0.25, "r²SCAN+rVV10": 0.31, "optB88-vdW": 0.19, "RPBE": 0.4}}]}, {"dose": "Al(CH3CH(CH2)CH3)3", "sum": "5 Al(CH3CH(CH2)CH3)3(g) + Al(CH2CHCH2)* → Al(CH3CH(CH2)CH3)2(CH2CHCH2)(g) + 2 Al(CH3CH(CH2)CH3)* + 3 Al* + 11 CH3C(CH2)CH3(g) + 11/2 H2(g)", "steps": [{"step": "Al(CH3CH(CH2)CH3)3(g) → Al(CH3CH(CH2)CH3)3*", "times": "5", "rev-vdW-DF2": [-1.25, 0.0, 4.8, 4.7, 4.7], "r²SCAN+rVV10": [-1.38, 0.0, 4.8, 4.7, 4.7], "optB88-vdW": [-1.36, 0.0, 4.8, 4.7, 4.7], "RPBE": [0.62, 0.62, -8.0, -6.7, -5.7]}, {"step": "Al(CH3CH(CH2)CH3)3* → Al(CH3CH(CH2)CH3)2* + CH3CH(CH2)CH3*", "times": "5", "rev-vdW-DF2": [-0.3, 0.08, 11.7, 11.8, 11.9], "r²SCAN+rVV10": [-0.39, 0.05, 12.0, 12.1, 12.1], "optB88-vdW": [-0.25, 0.13, 11.2, 11.4, 11.5], "RPBE": [-0.35, 0.24, 10.0, 10.4, 10.7], "bonds_at_the_saddle": "Al–C 2.82 Å", "log10_prefactor": 12.5}, {"step": "Al(CH3CH(CH2)CH3)2* → Al(CH3CH(CH2)CH3)* + CH3CH(CH2)CH3*", "times": "4", "rev-vdW-DF2": [0.37, 0.48, 6.7, 7.6, 8.2], "r²SCAN+rVV10": [0.24, 0.39, 7.7, 8.4, 8.9], "optB88-vdW": [0.46, 0.54, 6.1, 7.1, 7.8], "RPBE": [0.24, 0.57, 5.9, 6.9, 7.6], "bonds_at_the_saddle": "Al–C 3.13 Å", "log10_prefactor": 11.8}, {"step": "Al(CH3CH(CH2)CH3)* → Al* + CH3CH(CH2)CH3*", "times": "3", "rev-vdW-DF2": [1.25, 1.49, -3.2, -0.5, 1.3], "r²SCAN+rVV10": [1.39, 1.65, -4.9, -2.0, 0.1], "optB88-vdW": [1.27, 1.51, -3.4, -0.7, 1.2], "RPBE": [1.66, 1.9, -7.5, -4.1, -1.7], "bonds_at_the_saddle": "Al–C 3.27 Å", "log10_prefactor": 12.6}, {"step": "Al(CH2CHCH2)* + CH3CH(CH2)CH3* → Al(CH3CH(CH2)CH3)(CH2CHCH2)*", "rev-vdW-DF2": [-0.57, 0.1, 10.8, 11.0, 11.1], "r²SCAN+rVV10": [-0.49, 0.13, 10.5, 10.7, 10.9], "optB88-vdW": [-0.63, 0.06, 11.3, 11.3, 11.4], "RPBE": [-0.49, 0.34, 8.3, 8.9, 9.3], "bonds_at_the_saddle": "Al–C 3.07 Å", "log10_prefactor": 11.8}, {"step": "Al(CH3CH(CH2)CH3)(CH2CHCH2)* → Al(CH3CH(CH2)CH3)* + CH2CHCH2*", "note": "Its lowest proposed path had no saddle. Any further barrier is the height of a pose on that path over the lowest one.", "rev-vdW-DF2": [0.07, 0.28, 9.8, 10.3, 10.8], "r²SCAN+rVV10": [-0.04, 0.11, 11.6, 11.8, 12.0], "optB88-vdW": [0.17, 0.44, 8.2, 9.0, 9.6], "RPBE": [0.01, 0.38, 8.7, 9.5, 10.0], "log10_prefactor": 12.8}, {"step": "Al(CH3CH(CH2)CH3)2* + CH2CHCH2* → Al(CH3CH(CH2)CH3)2(CH2CHCH2)*", "values": "as above"}, {"step": "Al(CH3CH(CH2)CH3)2(CH2CHCH2)* → Al(CH3CH(CH2)CH3)2(CH2CHCH2)(g)", "values": "as above"}, {"step": "CH3CH(CH2)CH3* → CH3C(CH2)CH3* + H*", "times": "11", "rev-vdW-DF2": [-0.07, 0.66, 7.2, 8.3, 9.0], "r²SCAN+rVV10": [-0.09, 0.73, 6.5, 7.6, 8.5], "optB88-vdW": [-0.07, 0.66, 7.2, 8.2, 8.9], "RPBE": [-0.14, 0.74, 6.3, 7.5, 8.3], "bonds_at_the_saddle": "C–H 1.66 Å", "log10_prefactor": 14.0}, {"step": "CH3C(CH2)CH3* → CH3C(CH2)CH3(g)", "times": "11", "rev-vdW-DF2": [0.49, 0.49, 11.0, 11.7, 12.2], "r²SCAN+rVV10": [0.55, 0.55, 10.4, 11.2, 11.8], "optB88-vdW": [0.57, 0.57, 10.2, 11.1, 11.7], "RPBE": [-0.18, 0.0, 13.0, 13.1, 13.1], "log10_prefactor": 16.1}, {"step": "2 H* → H2*", "times": "11/2", "values": "as above"}, {"step": "H2* → H2(g)", "times": "11/2", "values": "as above"}]}]}, "competing_reactions": {"fastest_steps_of_each_reactant_and_ligand": {"Ni(CH2CHCH2)2*": [{"step": "Ni(CH2CHCH2)2* → Ni(CH2CHCH2)* + CH2CHCH2*", "values": "as above"}, {"step": "Ni(CH2CHCH2)2* → Ni(CH2CHCH2)2(g)", "rev-vdW-DF2": [0.97, 0.97, 7.8, 9.5, 10.7], "r²SCAN+rVV10": [1.1, 1.1, 6.4, 8.3, 9.7], "optB88-vdW": [0.99, 0.99, 7.5, 9.3, 10.5], "RPBE": [-0.56, 0.0, 13.0, 13.1, 13.1], "log10_prefactor": 18.0}, {"step": "Ni(CH2CHCH2)2* → Ni(CH2CHCH2)(CH2CHCH)* + H*", "rev-vdW-DF2": [-0.47, 0.64, 7.4, 8.4, 9.1], "r²SCAN+rVV10": [-0.69, 0.57, 8.2, 9.1, 9.7], "optB88-vdW": [-0.31, 0.77, 6.0, 7.3, 8.2], "RPBE": [-0.46, 0.75, 6.3, 7.5, 8.4], "bonds_at_the_saddle": "C–H 1.79 Å", "log10_prefactor": 14.1}], "Al(CH3CH(CH2)CH3)3*": [{"step": "Al(CH3CH(CH2)CH3)3* → Al(CH3CH(CH2)CH3)2* + CH3CH(CH2)CH3*", "values": "as above"}, {"step": "Al(CH3CH(CH2)CH3)3* → Al(CH3CH(CH2)CH3)3(g)", "rev-vdW-DF2": [1.25, 1.25, 5.8, 8.0, 9.6], "r²SCAN+rVV10": [1.38, 1.38, 4.4, 6.9, 8.6], "optB88-vdW": [1.36, 1.36, 4.6, 7.0, 8.7], "RPBE": [-0.62, 0.0, 13.0, 13.1, 13.1], "log10_prefactor": 19.0}], "CH2CHCH2*": [{"step": "CH2CHCH2* → CH2CHCH* + H*", "rev-vdW-DF2": [0.18, 0.87, 4.7, 6.0, 7.0], "r²SCAN+rVV10": [0.0, 0.78, 5.6, 6.8, 7.7], "optB88-vdW": [0.27, 0.97, 3.6, 5.2, 6.2], "RPBE": [0.43, 1.09, 2.3, 4.1, 5.3], "bonds_at_the_saddle": "C–H 1.79 Å", "log10_prefactor": 13.7}], "CH3CH(CH2)CH3*": [{"step": "CH3CH(CH2)CH3* → CH3C(CH2)CH3* + H*", "values": "as above"}, {"step": "CH3CH(CH2)CH3* → CH3CH(CH)CH3* + H*", "rev-vdW-DF2": [0.29, 0.74, 6.2, 7.4, 8.2], "r²SCAN+rVV10": [0.16, 0.68, 6.9, 8.0, 8.7], "optB88-vdW": [0.38, 0.83, 5.2, 6.6, 7.5], "RPBE": [0.46, 0.9, 4.5, 6.0, 7.0], "bonds_at_the_saddle": "C–H 1.82 Å", "log10_prefactor": 13.9}]}, "the_precursor_alone": {"about": "One dose and purge of the precursor on the clean face at 400 °C, in rev-vdW-DF2's simulation.", "gases_given_off_less_taken_up_per_nm2": {"H2(g)": 7.5, "Ni(CH2CHCH2)2(g)": -1.6, "C2H2(g)": 0.59, "CH3CHCH2(g)": 0.017}, "left_on_each_nm2": {"C2*": 4.3}, "one_of_its_routes": "3/2 NiAl(s) + Ni(CH2CHCH2)2(g) → 1/2 Ni5Al3(s) + 3 C2H2(g) + 2 H2(g)", "steps": [{"step": "Ni(CH2CHCH2)2(g) → Ni(CH2CHCH2)2*", "values": "as above"}, {"step": "Ni(CH2CHCH2)2* → Ni(CH2CHCH2)* + CH2CHCH2*", "values": "as above"}, {"step": "Ni(CH2CHCH2)* → Ni(CH2CHCH)* + H*", "values": "as above"}, {"step": "Ni(CH2CHCH)* → Ni* + CH2CHCH*", "values": "as above"}, {"step": "CH2CHCH2* → CH2CHCH* + H*", "values": "as above"}, {"step": "CH2CHCH* → CHCHCH* + H*", "times": "2", "values": "as above"}, {"step": "CHCHCH* → C2H2* + CH*", "times": "2", "values": "as above"}, {"step": "2 CH* → C2H2*", "rev-vdW-DF2": [-0.52, 0.97, 2.6, 4.4, 5.7], "r²SCAN+rVV10": [-0.52, 1.05, 1.7, 3.7, 5.1], "optB88-vdW": [-0.5, 0.96, 2.7, 4.5, 5.8], "RPBE": [-0.55, 0.98, 2.5, 4.3, 5.6], "bonds_at_the_saddle": "C–C 2.20 Å", "log10_prefactor": 13.0}, {"step": "C2H2* → C2H2(g)", "times": "3", "rev-vdW-DF2": [2.15, 2.15, -5.3, -1.4, 1.3], "r²SCAN+rVV10": [2.46, 2.46, -8.5, -4.1, -1.0], "optB88-vdW": [2.06, 2.06, -4.3, -0.6, 2.0], "RPBE": [1.46, 1.46, 2.0, 4.6, 6.5], "log10_prefactor": 17.5}, {"step": "2 H* → H2*", "times": "2", "values": "as above"}, {"step": "H2* → H2(g)", "times": "2", "values": "as above"}, {"step": "Ni* → Ni(s)", "values": "as above"}, {"step": "5/2 NiAl(s) → 1/2 Ni5Al3(s) + Al*", "times": "3/5", "reaction_energy_eV": {"rev-vdW-DF2": 1.19, "r²SCAN+rVV10": 1.42, "optB88-vdW": 1.12, "RPBE": 1.33}}, {"step": "2/3 Ni(s) + Al* → 1/3 Ni2Al3(s)", "times": "3/2", "reaction_energy_eV": {"rev-vdW-DF2": -1.22, "r²SCAN+rVV10": -1.33, "optB88-vdW": -1.2, "RPBE": -1.33}}, {"step": "5/9 Ni2Al3(s) → 2/9 Ni5Al3(s) + Al*", "times": "9/10", "reaction_energy_eV": {"rev-vdW-DF2": 0.91, "r²SCAN+rVV10": 1.05, "optB88-vdW": 0.9, "RPBE": 1.02}}]}, "by_thermodynamics": {"about": "Each reactant's most favourable overall reaction by itself or with the film, whatever its rate, among the calculated solids and this network's gases, by rev-vdW-DF2's free energy at 300 °C.", "Ni(CH2CHCH2)2": {"reaction": "3/2 NiAl(s) + Ni(CH2CHCH2)2(g) → 1/2 Ni5Al3(s) + 7/2 C(s) + 5/2 CH4(g)", "electronic energy, and free energy at 200, 300 and 400 °C with each gas at 1 bar, in eV": {"rev-vdW-DF2": [-4.17, -4.91, -5.05, -5.19], "r²SCAN+rVV10": [-4.21, -4.95, -5.09, -5.23], "optB88-vdW": [-4.21, -4.95, -5.1, -5.23], "RPBE": [-3.55, -4.29, -4.43, -4.57]}, "agreement": "The functionals agree on the sign at 300 °C, where they differ by up to 0.67 eV, or 14% of its mean size."}, "Al(CH3CH(CH2)CH3)3": {"reaction": "2 NiAl(s) + Al(CH3CH(CH2)CH3)3(g) → Ni2Al3(s) + 21/4 C(s) + 27/4 CH4(g)", "electronic energy, and free energy at 200, 300 and 400 °C with each gas at 1 bar, in eV": {"rev-vdW-DF2": [-3.13, -6.94, -7.64, -8.32], "r²SCAN+rVV10": [-3.15, -6.96, -7.66, -8.35], "optB88-vdW": [-3.13, -6.94, -7.64, -8.32], "RPBE": [-3.36, -7.17, -7.88, -8.56]}, "agreement": "The functionals agree on the sign at 300 °C, where they differ by up to 0.24 eV, or 3% of its mean size."}}, "decomposition_in_the_gas": {"method": "Single points in Gaussian bases in our DFT code, on PBE0-D3(BJ) structures, for the single steps that a search with the learned potential OrbMol-v2 found likeliest. Saddles have transition-state theory's rates, and bonds that break without one a ceiling, from rejoining at every collision. The rates are for 10 Pa of the vapour in 100 Pa of N2, and are forward ones alone, so less is lost where the products rejoin. Surfaces, chains and routes of several steps aren't counted, and can be far faster. Against 5 measured rates of silanes' and aluminium alkyls' eliminations at high pressure, the rates were off by a mean factor of 18.1 in ωB97M-V, 19.8 in PBE0-D3(BJ) and 86.0 in r²SCAN-D4. As free-energy barriers, in ωB97M-V, 8 differences between them of over 0.2 eV (0.68 on average) were 29% off, and 100% had the right sign. So ωB97M-V missed our pass mark (tenfold, with differences under 50% off and 85% right in sign). No transition metal's rate was checked, nor the slowing at low pressure. These rates aren't in the simulation.", "Ni(CH2CHCH2)2": {"fastest_at_400_°C": "Ni(CH2CHCH2)2 → Ni + CH2CHCH2CH2CHCH2", "doubts": ["Some of these results are doubtful; see the notes after them."], "log10 of a ceiling on the calculated channels' forward rate per second at 200, 300 and 400 °C": {"ωB97M-V": [-9.1, -4.5, -1.2], "PBE0-D3(BJ)": [-11.0, -6.0, -2.5], "r²SCAN-D4": [-18.6, -11.8, -7.0], "ωB97M(2)": [-25.7, -17.7, -12.1], "CCSD(T)": [-18.4, -12.1, -7.7]}, "notes_on_the_results": {"doubts": ["The fastest channel, Ni(CH2CHCH2)2 → Ni + CH2CHCH2CH2CHCH2, needs a change of spin, so its real rate may be lower by many powers of ten.", "ωB97M-V's energy of Ni(CH2CHCH2)2 → Ni + CH2CHCH2CH2CHCH2 is 84 kJ/mol below CCSD(T)'s 334 (both electronic), so the main value is unsure.", "The energy of Ni(CH2CHCH2)2 → Ni + CH2CHCH2CH2CHCH2 by ωB97M(2) lies 66 kJ/mol outside the other functionals' 250 to 357 (all electronic). Either side may be wrong."]}}, "Al(CH3CH(CH2)CH3)3": {"fastest_at_400_°C": "Al(CH3CH(CH2)CH3)3 → AlH(CH3CH(CH2)CH3)2 + CH3C(CH2)CH3", "doubts": ["Some of these results are doubtful; see the notes after them."], "log10 of the calculated channels' forward rate per second at 200, 300 and 400 °C": {"ωB97M-V": [1.4, 3.6, 5.1], "PBE0-D3(BJ)": [2.2, 4.3, 5.7], "r²SCAN-D4": [3.6, 5.4, 6.4], "ωB97M(2)": [1.1, 3.3, 4.9], "CCSD(T)": [1.1, 3.3, 4.9]}, "notes_on_the_results": {"doubts": ["This molecule is one of the check's. At 140 °C and high pressure, ωB97M-V's rate for single molecules is 280 times too fast."]}}}}, "simulated_growth": {"about": "Simulated every 25 °C. Growth is the metal's atoms a nm² in the last cycle, and counts from 0.15. It's unlimited, as in chemical vapour deposition, if it's over 30 or if a dose of the precursor by itself still deposits over a quarter as much after 200 to 1,900 s of it, on the shared steps, which lack any traps or routes that this cycle's add. That deposit may then still be changing, by tenfold or more. What one reactant deposits otherwise is named at about that share, and etching is a net loss of the metal. Such rates assume an endless supply of gas. Self-limited growth needn't be saturated, since the cycle may clear the residues that stop a reactant by itself. A window is where growth is self-limited, the metal's share of the deposit is within 9 at.% of the film's, the precursor doesn't go on depositing with its residues, and no foreign solid is named. One is named only if it's favoured at the end of every dose (in unlimited growth, of the precursor's), among the elements and the incomplete set of compounds, nearly all binary, that were calculated. The face also has to hold over one atom a nm² of each of its foreign elements, even if only in whole ligands, so a solid may be favoured within a window too. Of several, the one that gains most for each of its atoms is named, though another may be more stable. Where the cycles swing, and no solid passes that test in all of them, one that passes it in over half of them is named. Wherever growth passed those tests as self-limited, up to five cycles were also run with the precursor's dose 100 times as long, and likewise with that of any co-reactant with Al or Zn. The precursor's part of a deposit is its metal, and that co-reactant's is all the rest. Unless that part was then under 4.5 atoms a nm², or under 7.5 times the usual growth, whole runs followed with the dose 10 and 100 times as long, and one that swings gives its mean. A rise from one length to the next is steep if each usual dose's length adds over 0.15 atoms a nm², and over a quarter of the usual growth. Growth doesn't count as self-limited where that part passes 45 atoms a nm² (80 for the precursor on a metal, with a co-reactant of Si or B, or with one of Al or Zn where the precursor alone deposits under 0.15) with or after a steep rise, even if it then levels off. Where the hundredfold dose gave under 45, but over 13.5 and over 22.5 times the usual growth, a dose 1,000 times as long was run too, which counts only if its own rise is steep. All those runs start from the clean face, which a longer dose can poison sooner, so a rise can be missed. The amounts are given up to 400 °C, and not for the further runs. All four functionals put every checked deposition from a halide, a carbonyl or RuO4 too far uphill, by about half of its enthalpy's mean size, so a lack of growth, or etching, may be false even where they agree.", "doubt": "Any metal from the precursor by itself grows at this compound face's rates, though it would soon cover the face, so such growth may be false. The precursor's carbon has no sink in the model's main runs, so any that stays shuts the face, and limits the growth by assumption. A lack of deposition by the precursor alone, or a window's upper end, is therefore no sign that it's stable. In the other limit, if its carbon can also become graphite with no barrier, which may be too easy, the precursor alone first goes on depositing at 150 °C in rev-vdW-DF2. Only bare C atoms and chains become graphite, so any other fragments can jam the face, and delay that by over 100 K. At 375 to 400 °C in optB88-vdW the cycles don't settle, but swing, and their mean is given. Such swings need the model's uniform layer, and may not be real. In rev-vdW-DF2 at 350 °C a dose converts or removes nearly all of the main solid in the one layer within reach, so with a deeper reach it might go on.", "rev-vdW-DF2": {"outcomes": {"50 to 200 °C": "no growth of NiAl, with solid C favoured", "225 °C": "self-limited growth, off the film's composition, with solid C favoured", "250 to 300 °C": "growth, off the film's composition, with solid C favoured; the co-reactant by itself, from the clean face, goes on depositing its own metal", "325 °C": "the cycles deposit an excess of the co-reactant's metal, off the film's composition, with solid C favoured; the co-reactant by itself, from the clean face, goes on depositing its own metal", "350 °C": "the cycles deposit an excess of the co-reactant's metal, off the film's composition, with solid C favoured; a dose converts or removes nearly all of the main solid within reach, so the amounts may depend on that assumed depth; the co-reactant by itself, from the clean face, goes on depositing its own metal", "375 to 650 °C": "the cycles deposit an excess of the co-reactant's metal, with solid C favoured; the co-reactant by itself, from the clean face, goes on depositing its own metal"}, "°C": [100, 150, 200, 250, 300, 350, 400], "Ni in a cycle": [0.0075, 0.018, 0.086, 0.8, 3.8, 4.8, 0], "Al in a cycle": [0, 0, 0.12, 1.2, 22, 56, 120], "Ni from the precursor alone, with no sink for its carbon": [0.011, 0, 0.0064, 0.067, 0.32, 0, 0], "the same if its residues can form solids": [0.011, 0, 0.0069, 0.086, 0.51, 0.75, 0], "Ni from the precursor alone, if its residues can form solids, and its carbon graphite, with no barrier": [0.011, 0.25, 3.2, 39, 420, 3300, 17000], "atoms from Al(CH3CH(CH2)CH3)3 alone, in one dose after a long exposure of the clean face": [0, 0, 0.021, 0.57, 8.6, 54, 120], "atoms a nm² in a cycle with longer doses of Ni(CH2CHCH2)2": {"225 °C": {"times as long": [1, 10, 100], "Ni": [0.3, 1.5, 7.1], "Al": [0.44, 1.5, 3.1]}}, "atoms a nm² in a cycle with longer doses of Al(CH3CH(CH2)CH3)3": {"225 °C": {"times as long": [1, 10, 100, 1000], "Ni": [0.3, 0.28, 0.28, 0.28], "Al": [0.44, 7.8, 18, 120]}}, "C left in broken ligands by its first dose": [6.4, 7.8, 8.6, 8.6, 8.6, 8.6, 8.6], "at_200_°C_where_the_cycles_give_no_growth": {"left_on_each_nm2": {"Al*": 4.3, "C2*": 3.8, "Al(CH3CH(CH2)CH3)*": 3.2, "CH3C(C)CH*": 0.31}, "most_limiting_step": "Ni(CH2CHCH2)* → Ni(CH2CHCH)* + H*, in the dose and purge of Ni(CH2CHCH2)2. Its barrier on the bare face is 1.24 eV. Made ten times faster both ways, it raises the growth a few cycles later from 0.086 to 0.16, the most of 30 tried that pile up no residue. Over the last 20 of 200 more cycles the mean growth is 0.17 with that haste, and 0.086 without."}}, "r²SCAN+rVV10": {"outcomes": {"50 to 575 °C": "no growth of NiAl, with solid C favoured", "600 to 625 °C": "no growth of NiAl, with solid C favoured; the co-reactant by itself, from the clean face, goes on depositing its own metal", "650 °C": "the cycles deposit an excess of the co-reactant's metal, with solid C favoured; the co-reactant by itself, from the clean face, goes on depositing its own metal"}, "°C": [100, 150, 200, 250, 300, 350, 400], "Ni in a cycle": [0.006, 0, 0, 0, 0, 0, 0], "Al in a cycle": [0, 0, 0, 0, 0, 0, 0], "Ni from the precursor alone, with no sink for its carbon": [0, 0, 0, 0, 0, 0, 0], "Ni from the precursor alone, if its residues can form solids, and its carbon graphite, with no barrier": [0, 0.27, 2.1, 24, 280, 2400, 14000], "still_changing_in_the_last_cycle": "475 °C", "C left in broken ligands by its first dose": [6.3, 6.8, 11, 8.6, 8.6, 8.6, 8.6], "at_400_°C_where_the_cycles_give_no_growth": {"left_on_each_nm2": {"C2*": 4.2, "Al(CH3CH(CH2)CH3)*": 3.2, "Al*": 0.27, "CHCC*": 0.12}, "most_limiting_step": "Ni(CH2CHCH2)2* → Ni(CH2CHCH2)(CH2CHCH)* + H*, in the dose and purge of Ni(CH2CHCH2)2. Its barrier on the bare face is 0.57 eV. Made ten times faster both ways, it raises the growth a few cycles later from 9e-06 to 6.3e-05, the most of 29 tried that pile up no residue. Over the last 20 of 200 more cycles the mean growth is 6.3e-05 with that haste, and 9e-06 without."}}, "optB88-vdW": {"outcomes": {"50 to 200 °C": "no growth of NiAl, with solid C favoured", "225 °C": "the cycles deposit an excess of the co-reactant's metal, with solid C favoured", "250 °C": "the cycles deposit an excess of the co-reactant's metal, with solid C favoured; the co-reactant by itself, from the clean face, goes on depositing its own metal", "275 to 300 °C": "unlimited growth, off the film's composition, with solid C favoured; the co-reactant by itself, from the clean face, goes on depositing its own metal; the precursor by itself deposits more if its residues can form Ni3C (which is unstable to its elements at 300 °C, and so stands for an impure film)", "325 to 350 °C": "the cycles deposit an excess of the co-reactant's metal, off the film's composition, with solid C favoured; a dose converts or removes nearly all of the main solid within reach, so the amounts may depend on that assumed depth; the co-reactant by itself, from the clean face, goes on depositing its own metal; the precursor by itself deposits more if its residues can form Ni3C (which is unstable to its elements at 300 °C, and so stands for an impure film)", "375 to 400 °C": "growth, off the film's composition, with solid C favoured; the co-reactant by itself, from the clean face, goes on depositing its own metal", "425 °C": "the cycles deposit an excess of the co-reactant's metal, off the film's composition, with solid C favoured; the co-reactant by itself, from the clean face, goes on depositing its own metal", "450 to 650 °C": "the cycles deposit an excess of the co-reactant's metal, with solid C favoured; the co-reactant by itself, from the clean face, goes on depositing its own metal"}, "°C": [100, 150, 200, 250, 300, 350, 400], "Ni in a cycle": [0, 0.043, 0.011, 0.12, 1.9, 7.6, 0.34], "Al in a cycle": [0, 0.094, 0.017, 7.2, 17, 140, 23], "Ni from the precursor alone, with no sink for its carbon": [0, 0.024, 0.019, 0.051, 0.52, 0, 0], "the same if its residues can form solids": [0, 0.024, 0.019, 0.065, 0.99, 3.7, 0], "Ni from the precursor alone, if its residues can form solids, and its carbon graphite, with no barrier": [0, 0.052, 1.5, 12, 110, 810, 3600], "atoms from Al(CH3CH(CH2)CH3)3 alone, in one dose after a long exposure of the clean face": [0, 0, 0.017, 0.38, 6.2, 61, 330], "still_changing_in_the_last_cycle": "200 to 225 °C", "where_the_layer_swings_from_cycle_to_cycle_so_that_the_last_ones'_mean_is_given": "375 to 400 °C", "C left in broken ligands by its first dose": [5.2, 5.1, 6.2, 8.5, 8.5, 8.6, 8.6], "at_200_°C_where_the_cycles_give_no_growth": {"left_on_each_nm2": {"C2*": 4.2, "Al(CH3CH(CH2)CH3)*": 3.2, "Al*": 1.9}, "most_limiting_step": "Ni(CH2CHCH2)* → Ni(CH2CHCH)* + H*, in the dose and purge of Ni(CH2CHCH2)2. Its barrier on the bare face is 1.39 eV. Made ten times faster both ways, it raises the growth a few cycles later from 0.01 to 0.033, the most of 31 tried that pile up no residue. Over the last 20 of 200 more cycles the mean growth is 0.066 with that haste, and 0.014 without."}}, "RPBE": {"outcomes": {"50 to 650 °C": "no growth of NiAl"}, "°C": [100, 150, 200, 250, 300, 350, 400], "Ni in a cycle": [0, 0, 0, 0, 0, 0, 0], "Al in a cycle": [0, 0, 0, 0, 0, 0, 0], "Ni from the precursor alone, with no sink for its carbon": [0, 0, 0, 0, 0, 0, 0], "Ni from the precursor alone, if its residues can form solids, and its carbon graphite, with no barrier": [0, 0, 0, 0, 0, 0, 0], "C left in broken ligands by its first dose": [0, 0, 0, 0, 0, 0, 0], "at_400_°C_where_the_cycles_give_no_growth": {"left_on_each_nm2": {}, "most_limiting_step": "Ni(CH2CHCH2)2* → Ni(CH2CHCH2)* + CH2CHCH2*, in the dose and purge of Ni(CH2CHCH2)2. Its barrier on the bare face is 0.00 eV. Made ten times faster both ways, it raises the growth a few cycles later from 8.9e-05 to 0.00016, the most of 11 tried that pile up no residue. Over the last 20 of 200 more cycles the mean growth is 0.00015 with that haste, and 8.7e-05 without."}}, "rev-vdW-DF2, if every adsorbate crowds every other": {"50 to 150 °C": "no growth of NiAl, with solid C favoured", "175 °C": "self-limited growth, with solid C favoured", "200 °C": "no growth of NiAl, with solid C favoured", "225 °C": "growth, off the film's composition, with solid C favoured; the deposit rises steeply with a longer dose of Ni(CH2CHCH2)2, to several layers", "250 to 275 °C": "unlimited growth, off the film's composition, with solid C favoured", "300 °C": "unlimited growth, off the film's composition, with solid C favoured; a dose converts or removes nearly all of the main solid within reach, so the amounts may depend on that assumed depth", "325 to 350 °C": "unlimited growth, with solid C favoured; a dose converts or removes nearly all of the main solid within reach, so the amounts may depend on that assumed depth", "375 to 425 °C": "unlimited growth, off the film's composition, with solid C favoured; a dose converts or removes nearly all of the main solid within reach, so the amounts may depend on that assumed depth", "450 to 500 °C": "unlimited growth, off the film's composition, with solid C favoured; a dose converts or removes nearly all of the main solid within reach, so the amounts may depend on that assumed depth; the precursor by itself deposits more if its residues can form Ni3C (which is unstable to its elements at 300 °C, and so stands for an impure film)", "525 °C": "unlimited growth, off the film's composition, with solid C favoured; the precursor by itself deposits more if its residues can form Ni3C (which is unstable to its elements at 300 °C, and so stands for an impure film)", "550 to 575 °C": "unlimited growth, with solid C favoured; the precursor by itself deposits more if its residues can form Ni3C (which is unstable to its elements at 300 °C, and so stands for an impure film)", "600 to 650 °C": "unlimited growth, with solid C favoured; a dose converts or removes nearly all of the main solid within reach, so the amounts may depend on that assumed depth; the precursor by itself deposits more if its residues can form Ni3C (which is unstable to its elements at 300 °C, and so stands for an impure film)"}}, "one_simulated_cycle": {"about": "Cycle 100 of rev-vdW-DF2's simulation at 225 °C, on each nm². Only the largest amounts are given.", "doses": [{"dose": "Ni(CH2CHCH2)2", "gases_given_off_less_taken_up": {"CH3C(CH2)CH3(g)": 0.48, "H2(g)": 0.48, "C2H2(g)": 0.33, "Ni(CH2CHCH2)2(g)": -0.3, "CH3CCH(g)": 0.08, "Al(CH3CH(CH2)CH3)2(CH2CHCH2)(g)": 0.041, "Al(CH3CH(CH2)CH3)3(g)": 0.016}, "left_after_its_purge": {"Al*": 10, "C2*": 4.0, "Al(CH3CH(CH2)CH3)*": 2.5, "Al(CH2CHCH2)*": 0.24, "CH3C(C)CH*": 0.18, "CHCC*": 0.074}, "change_in_solids": {"Ni2Al3(s)": 0.13}}, {"dose": "Al(CH3CH(CH2)CH3)3", "gases_given_off_less_taken_up": {"CH3C(CH2)CH3(g)": 1.1, "Al(CH3CH(CH2)CH3)3(g)": -0.75, "H2(g)": 0.73, "Al(CH3CH(CH2)CH3)2(CH2CHCH2)(g)": 0.24, "CH3CCH(g)": 0.12, "C2H2(g)": 0.015}, "left_after_its_purge": {"Al*": 11, "C2*": 4.0, "Al(CH3CH(CH2)CH3)*": 3.2, "CHCC*": 0.12, "CH3C(C)CH*": 0.072}, "change_in_solids": {}}], "atoms_still_piling_up_in_each_cycle": {"Al": 0.0082}}, "simulated_window_up_to_400_°C": {"rev-vdW-DF2": "none", "r²SCAN+rVV10": "none", "optB88-vdW": "none", "RPBE": "none", "agreement": "No functional has one.", "rev-vdW-DF2, if every adsorbate crowds every other": "none", "self-limited growth, without the window's other conditions": {"rev-vdW-DF2": "225 °C", "r²SCAN+rVV10": "none", "optB88-vdW": "none", "RPBE": "none"}}}